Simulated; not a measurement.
{"formula": "Sc5Co2Al4", "space_group": "Pbam", "property": "Bader charges", "method": {"name": "r²SCAN, with Bader's analysis of the density", "program": "our DFT code", "known_error": "In our tests on over 100 crystals, our DFT code's and VASP's mean charges of an element differed by 0.01 e in the median, and by about 0.3 e at most, in perchlorates, where our DFT code's match a calculation with all the electrons."}, "notes": ["Sites are numbered by element in the order of the structure's list, and are given only where an element's atoms differ by 0.05 e or more.", "A Bader charge is not an oxidation state: in a salt it's usually smaller, and in an alloy it also counts how the atoms share the space.", "Our own script averages the atoms' charges, and gives any maximum of the density on a bond between two like atoms of a non-metal or metalloid to those atoms.", "Electrons between the atoms, as in an electride, count as an atom's unless the density has a maximum there.", "The remaining notes are on the crystal's structure and ground state.", "r²SCAN puts the magnetic metals Cr, Fe and Co too low in energy beside many of their compounds, so one that has been made can seem unstable, most of all where that element is among its competing phases.", "r²SCAN can give a metal moments that are too large, or that the real one lacks, and can choose the wrong order."], "values": {"mean_charges_e": {"Sc": 1.38, "Co": -1.85, "Al": -0.8}, "charges_of_unlike_sites_e": {"Sc1": 1.29, "Sc2": 1.35, "Sc3": 1.44, "Al1": -0.71, "Al2": -0.88}, "mean_basin_volumes_Å3": {"Sc": 11.8, "Co": 21.4, "Al": 23.3}}, "structure": {"cell": {"a": 7.307, "b": 16.67, "c": 3.206}, "sites": [["Sc", "2a", 0, 0, 0], ["Sc", "4g", 0.1221, 0.4165, 0], ["Sc", "4g", 0.2462, 0.2225, 0], ["Co", "4h", 0.0238, 0.3064, 0.5], ["Al", "4h", 0.067, 0.8478, 0.5], ["Al", "4h", 0.2077, 0.5743, 0.5]], "relaxed_in": "r²SCAN", "starting_structure": "a guess, made by putting other elements into another crystal's structure, and relaxing or resizing it with learned potentials"}, "ground_state": {"method": "r²SCAN", "program": "our DFT code", "energy_above_hull_meV_per_atom": 10, "magnetic_order": "antiferromagnetic"}, "run_times": {"this_property": ["Our DFT code, r²SCAN single point with Bader charges (22 atoms, 220 k-points, spin-polarised): 1.8 min on 16 vCPUs (AMD EPYC)."]}}